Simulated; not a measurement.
{"formula": "In3Sn", "space_group": "C2/m", "property": "optical response and colour of a metal", "method": {"name": "r²SCAN", "program": "dft", "known_error": "In our tests on 21 metals, its reflectance near 633 nm missed the measured one by 4 percentage points in the median, but by 19 to 28 in copper, TiN and AuAl₂, and in an earlier test by 38 in VN."}, "notes": ["The spectrum is that of independent particles, without local fields or spin–orbit coupling. The free electrons' damping isn't calculated, but taken as 0.1 eV. The transitions between bands are smeared by 0.1 eV, and their lifetimes, which would smooth peaks and dips, are left out.", "A reflectance is a flat surface's at normal incidence, and the colour is that of its mirror reflection in daylight. They and ε are means over polarisations. The film is free-standing and has that mean ε, and the sunlight is AM1.5G. The sphere is far smaller than the wavelength, and a value for a range is a mean over photon energy.", "The lowest plasmon is taken as the first energy at which ε₁ rises through zero with an ε₂ under 2, or under 5 if that zero is sharp. The strongest peak of energy loss can lie far higher. Over 8 eV ε₁ often grazes zero, so the plasmon can be many eV wide, and another zero could have counted. Its energy hasn't been tested against measurement.", "The remaining notes are on the crystal's structure and ground state.", "r²SCAN puts grey tin, the reference for Sn, about 0.1 eV per atom too far below white tin, the metal (against the real difference in Mehl et al., arXiv:2010.07168). So a metal's formation energy can be about 0.1 eV too high for each Sn atom, as our fit to measured intermetallics also finds, with a wide scatter. That changes its energy above the hull only where elemental Sn is a competing phase."], "structure": {"cell": {"a": 10.886, "b": 3.255, "c": 6.031, "beta": 95.2}, "sites": [["In", "2a", 0, 0, 0], ["In", "4i", 0.2491, 0, 0.7521], ["Sn", "2d", 0, 0.5, 0.5]], "relaxed_in": "r²SCAN", "starting_structure": "a calculated one from the Alexandria database"}, "values": {"unscreened_plasma_energy_of_free_electrons_eV": 9.32, "least_unscreened_plasma_energy_over_polarisations_eV": 9.0, "polarisation_of_plasmon_and_onset": "none, as they are those of the mean ε", "lowest_plasmon_eV": 11.54, "interband_onset_eV": null, "reflectance_percent": {"450 nm": 88, "550 nm": 88, "633 nm": 88, "650 nm": 87}, "permittivity_at_633_nm": {"ε1": -42, "ε2": 21}, "interband_ε2": {"0.5 eV": 145, "0.75 eV": 84, "1 eV": 48, "1.25 eV": 36, "1.5 eV": 36, "2 eV": 18, "3 eV": 5.6, "5 eV": 1.1}, "plasmonic_quality_−ε1/ε2_at_633_nm": 2.0, "colour_CIELAB": {"L*": 95, "a*": 0, "b*": 0, "C*": 0}, "sunlight_absorbed_by_an_opaque_piece_percent": 11, "daylight_through_a_10_nm_film_percent": 13, "width_of_hyperbolic_range_eV": 0.0, "absorption_of_a_small_sphere_in_water_um2_per_um3": {"400 to 700 nm": 4.1, "700 to 1350 nm": 1.2}, "mean_interband_ε2_from_800_to_2500_nm": 62}, "ground_state": {"method": "r²SCAN", "program": "dft", "energy_above_hull_meV_per_atom": 72, "magnetic_order": "none"}, "notes_on_the_results": {"notes": ["The free electrons' plasma energy is 9.32 eV (9.6 along a, 9.3 perpendicular to the ab plane and 9.0 along b). With the transitions between bands, the lowest plasmon lies at 11.54 eV, where the mean ε₁ rises through zero and ε₂, with the free electrons' part, is 0.11.", "The mean ε₂ of the transitions between bands is already over 1 at 0.3 eV, the lowest energy that is looked at, so no onset is given. A clear window, in which it stays under 1 just above the plasmon, is looked for only where the plasmon lies under 5 eV.", "The absorption of a small sphere of it in water has no strong, clear peak between 0.5 and 5 eV, but rises to 63 μm² per μm³ by 5 eV. The sphere's plasmon needs ε₁ near −3.5 and a small ε₂."]}, "run_times": {"this_property": ["r²SCAN single point with independent-particle optics (4 atoms, 540 k-points, 270-point k-mesh for the optics, 58 bands, k·p interpolation between the k-points): 60 s on 4 vCPUs (AMD EPYC)."]}}